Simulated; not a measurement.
{"formula": "AgCuIn2S4", "space_group": "I-4", "property": "surface energy and band edges", "of": {"face": "(1 0 1)", "terminations": ["S, with In at 0.64 Å beneath it as cut", "Cu, with S at 0.58 Å beneath it as cut"]}, "method": {"name": "r²SCAN on a slab, with HSE06 for the band edges that are marked so", "program": "dft", "known_error": "In our tests on ten faces, ionisation energies were on average 0.4 eV off in HSE06 and 0.8 in r²SCAN, and up to 1.1 and 1.7 too low (MgO), and seven faces' affinities 0.3 and 0.4 eV off on average, and up to 0.9 and 1.2; the surface energy is untested."}, "notes": ["The cut breaks 5.6 Cu–S (2.32 Å), 2.8 Ag–S (2.54 Å) and 2.8 In–S (2.48 Å) bonds per nm², for the two new faces together.", "The slab's two sides differ, so its energy and stress are their means, and any pair of numbers is in the order of the terminations.", "The slab is bare and stoichiometric. A learned potential (PET-OMat) chose its cut and starting positions, from which r²SCAN relaxed it, with its middle held. A reconstruction may have been missed.", "The remaining notes are on the crystal's structure and ground state.", "r²SCAN puts Cu's and Ag's filled d levels too high, so such a compound's gap is typically 0.6 to 1.1 eV too narrow, and can close."], "caution": "Some of these results are doubtful; see the notes after them.", "values": {"mean_surface_energy_J_per_m2": 0.46, "ionisation_energy_eV": [5.58, 5.52], "electron_affinity_eV": [5.14, 5.08], "ionisation_energy_hse06_eV": [6.17, 6.13], "electron_affinity_hse06_eV": [4.92, 4.87], "mean_tensile_surface_stress_averaged_over_directions_N_per_m": 0.0, "outer_atoms_move_out_from_slab_middle_A": [{"S": 0.02}, {"Cu": -0.96}]}, "structure": {"cell": {"a": 5.671, "c": 11.362}, "sites": [["Ag", "2a", 0, 0, 0], ["Cu", "2c", 0, 0.5, 0.25], ["In", "2b", 0, 0, 0.5], ["In", "2d", 0, 0.5, 0.75], ["S", "8g", 0.2318, 0.2588, 0.3668]], "relaxed_in": "r²SCAN", "starting_structure": "a calculated one from the Materials Project", "slab": {"atoms": 32, "thickness_A": 20.3, "surface_cell": {"a": 5.67, "b": 6.95, "gamma": 114.1}}}, "ground_state": {"method": "r²SCAN", "program": "dft", "energy_above_hull_meV_per_atom": 6, "magnetic_order": "none"}, "notes_on_the_results": {"notes": ["Relaxing moves Cu atoms by up to 1.1 Å, so the values are of a face that has rearranged, and may no longer end as it was cut.", "Another cut of this face gives 0.47 J/m², as the mean of its two sides."]}, "run_times": {"this_property": ["The learned potential PET-OMat, first guess at the structure, which DFT may not use (8 atoms): 9 s on 4 vCPUs (AMD EPYC).", "The learned potential PET-OMat, screening and relaxations of candidate slabs, 4 runs (at most 128 atoms): from 62 s (1 face) to 7.6 min (14 faces) on 16 vCPUs, summing to 12 min.", "r²SCAN single point, 21 runs: from 16 s (48 atoms, 3 k-points, cell with vacuum) to 8.2 min (96 atoms, 28 k-points, cell with vacuum) on 16 vCPUs (AMD EPYC), summing to 35 min.", "r²SCAN single point, 8 runs: from 22 s (8 atoms, 170 k-points) to 68 s (16 atoms, 132 k-points) on 4 vCPUs (AMD EPYC), summing to 5.0 min.", "r²SCAN relaxation in a fixed cell, 8 runs (cell with vacuum): from 29 s (24 atoms, 16 k-points, 5 steps) to 2.4 min (72 atoms, 8 k-points, 5 steps) on 16 vCPUs (AMD EPYC), summing to 8.0 min.", "r²SCAN single point with band energies, 4 runs (cell with vacuum): from 82 s (32 atoms, 25 k-points, bands at 29 k-points) to 3.7 min (72 atoms, 10 k-points, bands at 22 k-points) on 16 vCPUs (AMD EPYC), summing to 8.1 min.", "r²SCAN single point with band energies, 2 runs (8 atoms, bands at 1 k-point): 10 s (75 k-points) and 12 s (5×5×5 k-mesh) on 4 vCPUs (AMD EPYC).", "HSE06 single point (8 atoms, 75 k-points): 12 s on 16 vCPUs (AMD EPYC).", "HSE06 single point, 4 runs (cell with vacuum): from 9.6 min to 13 min (both of those: 24 atoms, 9 k-points) on 16 vCPUs (AMD EPYC), summing to 44 min.", "Together these used 29 vCPU-hours.", "These runs were for 6 cuts of its faces together."]}}